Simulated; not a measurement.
{"formula": "V2O3", "space_group": "R-3c", "property": "sound speeds, the Debye temperature, and rough estimates of the thermal conductivity", "method": {"name": "Christoffel's equation for sound, starting from the crystal as relaxed in revPBE+D3", "program": "dft", "run_in": "revPBE+D3", "by_quantity": ["Debye temperature, longitudinal speed of sound, transverse speed of sound: revPBE+D3, from the elastic constants"], "in_general": "The elastic constants, from strained cells in the ground state's own method, give the speeds and the Debye temperature. Cahill's model gives the conductivity of a glass, and Slack's formula a rough one for the crystal, with no scattering calculated and the anharmonicity guessed from Poisson's ratio. In our test on 51 measured crystals, with r²SCAN's elastic constants, Slack's was typically off by a factor of 2.6, either way. The ground state's own program gives the stresses. Our own scripts fit the elastic constants to them, and apply the published formulas.", "caveats": ["The ground state's runs didn't search the filling of the open d or f shell, so a state of lower energy, perhaps with a gap, may have been missed."]}, "structure": {"cell": {"a": 4.845, "c": 14.201}, "sites": [["V", "12c", 0, 0, 0.1577], ["O", "18e", 0.3227, 0, 0.25]], "relaxed_in": "revPBE+D3", "starting_structure": "a measured one from the Crystallography Open Database"}, "values": {"longitudinal_sound_speed_of_a_polycrystal_in_km/s": 8.16, "shear_sound_speed_of_a_polycrystal_in_km/s": 4.37, "Debye_mean_of_the_sound_speeds_in_km/s": 4.83, "highest_sound_speed_in_any_direction_in_km/s": 8.89, "lowest_sound_speed_in_any_direction_in_km/s": 3.77, "acoustic_impedance_of_a_polycrystal_in_MRayl": 42.2, "Debye_temperature_from_the_elastic_constants_in_K": 677, "least_lattice_thermal_conductivity_at_300_K_by_Cahill's_model_in_W/(m_K)": 1.51, "lattice_thermal_conductivity_at_300_K_by_Slack's_formula_in_W/(m_K)": null}, "notes_on_the_results": {"notes": ["Sound, from the elastic constants by the DFT code's revPBE+D3: in a polycrystal 8.16 km/s lengthwise and 4.37 in shear, from a bulk modulus of 212 GPa, a shear modulus of 98.7 GPa and a density of 5.17 g/cm³. Its acoustic impedance is 42.2 MRayl.", "The three waves' speeds in km/s are 7.65, 5.26 and 3.92 along a; 8.27, 5.15 and 5.15 along c. Over all directions they range from 3.77 to 8.89.", "Debye temperature: 677 K, from a mean speed of 4.83 km/s, which is over the single crystal's directions and weights the slowest waves most.", "Cahill's model gives 1.51 W/(m K) at 300 K for the conductivity that its lattice would have as a glass, which is roughly the least that it could have.", "In revPBE+D3 it is a metal, whose electrons carry and scatter heat, so Slack's estimate is left out."]}, "run_times": {"this_calculation": ["revPBE+D3 relaxation in a fixed cell for the elastic constants, 9 runs (20 atoms, 770 k-points, spin-polarised): from 46 s (3 steps) to 4.7 min (6 steps) on 16 vCPUs, summing to 24 min."]}}